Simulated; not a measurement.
{"property": "binding of a point defect to a dislocation", "host": "AlN", "host_structure": "wurtzite", "dislocation": "threading edge (a-type) dislocation", "burgers_vector": "1/3⟨11-20⟩, 3.11 Å long", "line": "[0001]", "glide_plane": "{1-100}", "form": "4 ring (rings as seen along the line)", "defect": "Ni in place of Al", "series": ["Substitutes for Al, and its vacancy, at the threading edge (a-type) dislocation (4 ring) in AlN, by defect", "Ni in place of Al at the dislocations of AlN, by dislocation"], "definition": "The defect's energy in the perfect crystal less that at its best place found at the core, each over the same cell without it, so that a positive value means attraction. The defect is defined by the atoms added and removed, and may take any shape. The main value has the Fermi level at the middle of each method's own gap, and on each side the charge that HSE06 makes stable there, among those found. The cores' own bands keep their filling.", "cell": "A periodic cell of 680 atoms, 10.0 Å long along the line, has two straight dislocations of opposite sign. Each lies 18 Å from the nearest other, and the cell was strained to cancel its mean stress, except along the line. One dislocation takes the defect.", "method": "Plane-wave PAW DFT in our DFT code, at 0 K, with no vibrations or spin–orbit coupling. Every run has a cutoff of 330 eV (the middle of its fade, and below the program's default for many elements) and Gaussian smearing of 0.01 eV. r²SCAN relaxed the structures, at its own lattice. The values in HSE06 and a dielectric-dependent r²SCAN hybrid (23.6% exact exchange, which is 1/ε∞ in r²SCAN) are single points on those. Each supercell's energy follows our DFT code's search for lower electronic states, magnetic ones included. The reference is a perfect supercell of 672 atoms with the same length along the line. Forces are under 0.02 eV/Å, at the k-point (¼, ¼, ¼). Charged cells have Kumagai and Oba's correction, with r²SCAN's static permittivity (a mean of 8.2), and the two cells are aligned by the potential at the atoms farthest from the cores. A charge counts only where our own test finds its carriers bound to the defect, and not spread through the cell or along a core. A carrier that only a hybrid's own relaxation would trap is missed.", "search": "At the core the learned potential PET-OMat made 63 relaxations, from unlike sites and from random leaps. At each charge of the main search another learned potential relaxed 43 starts. DFT relaxed 19 structures: the lowest of those and some sites picked for their strain or bonding, and at other charges its own lowest. The perfect crystal was searched likewise, with 4 in DFT. At the charge +1 at the core, HSE06 was also run on a structure of higher spin (3 N at 1.77–1.86 Å, 2.9 Å from the core's middle), which in r²SCAN has 2 μB and lies 0.25 eV above the best. It isn't used. At the charge 0 at the core, HSE06 was also run on a structure of higher spin (3 N at 1.82–1.94 Å, 2.8 Å from the core's middle), which in r²SCAN has 3 μB and lies 0.07 eV above the best. Each hybrid that ran at that charge takes the lower of the two, which in HSE06 is that structure.", "known_errors": "This kind of calculation missed its small check against measurements. In Si, r²SCAN binds neutral O 44% and neutral B 90% more strongly than measured, and neutral Au 53% more weakly, though measurements average over sites. A weaker check of sites, mostly against images of nitride alloys, passed with 9 of 10: in eight cases in GaN, AlN and diamond (four from one experiment) r²SCAN puts the solute on the observed side of the core, as its size alone would, and in GaN it picks the dislocation that gathers more Al, but not the one that gathers more Mg. Binding energies in other hosts, and the charge levels, are unchecked. In 15 repeats, a cell with 1.8 times the atoms changed r²SCAN's binding by 0.025 eV (3%) on average, and by up to 0.08 eV (20%) for a charged dopant in GaAs. In 5, a longer line changed it by 0.016 eV (1%) on average. In 29 random cases, two searches from different seeds, one twice as wide and neither with exchanges of atoms, gave main values within 0.05 eV in 25. For a vacancy and an interstitial in SiC they differed by 0.6 and 0.7 eV (19 and 66%). In 6 cases the energy at some charge differed by over 0.1 eV, so the other charges and the levels are less sure. On 67 bindings in 14 semiconductors, r²SCAN in VASP differed by 0.024 eV (2%) on average, and at most by 0.18 eV (43%), for Cu in InP. That leaves out five in which VASP ended in another spin state, and those in which it gave no value. In 58 tests of r²SCAN, PBEsol and RPBE on small cells, these settings gave forces within 0.5% of those at 600 eV with the default cores.", "doubts": ["Some of these results are doubtful; see the notes after them."], "charge": {"at_the_core": -1, "in_the_perfect_crystal": -1}, "binding_energy_eV": {"r²SCAN": 1.59, "HSE06": 1.51, "dielectric-dependent r²SCAN hybrid": 1.38}, "agreement": "All find attraction. They span 0.21 eV, or 14% of their mean size.", "by_charge": {"+1": {"r²SCAN at the core": "3 N at 1.82–1.83 Å, 0.0 μB", "r²SCAN in the perfect crystal": "4 N at 1.90 Å, 2.0 μB", "binding_eV": {"r²SCAN": 1.91, "HSE06": 2.0}}, "0": {"r²SCAN at the core": "5 N at 1.99–2.25 Å, 1.0 μB", "r²SCAN in the perfect crystal": "4 N at 1.94–1.95 Å, 3.0 μB", "binding_eV": {"r²SCAN": 1.2, "HSE06": 1.2}}, "−1": {"r²SCAN at the core": "3 N at 1.89–1.98 Å, 2.0 μB", "r²SCAN in the perfect crystal": "4 N at 2.00–2.03 Å, 2.0 μB", "binding_eV": {"r²SCAN": 1.59, "HSE06": 1.51}}, "−2": {"r²SCAN at the core": "3 N at 1.98–2.19 Å, 1.0 μB, but not stable while the clean core is neutral, so the core itself may hold these carriers", "r²SCAN in the perfect crystal": "4 N at 2.04–2.11 Å, 1.0 μB"}}, "charge_levels": {"about": "Transitions between the charges that count, in eV above the perfect crystal's valence edge, so with no shallow, hydrogen-like ones. HSE06 has only the charges that r²SCAN makes stable, or nearly so, in or near its gap, at the core or in the crystal. The core's are given only within the window in which the clean core stays neutral, as judged by the clean array's bands and by opening a bond to trap two carriers, with like trials of one. Here it's narrowed by a deeper trap, which separate runs found by relaxing a guest's charged form without the guest.", "r²SCAN": {"crystal's_gap": 4.91, "in_the_perfect_crystal": {"+1/0": 0.08, "0/−1": 2.02, "−1/−2": 4.18}, "window": [0.56, 3.09], "at_the_core": {"+1/0": 0.8, "0/−1": 1.63}, "binding_eV_with_the_Fermi_level_at_the_window's_ends": [1.43, 1.61]}, "HSE06": {"crystal's_gap": 5.59, "in_the_perfect_crystal": {"+1/0": 0.16, "0/−1": 2.21, "−1/−2": 4.77}, "window": [0.63, 3.72], "at_the_core": {"+1/0": 0.95, "0/−1": 1.91}, "binding_eV_with_the_Fermi_level_at_the_window's_ends": [1.53, 1.51]}}, "by_place": {"about": "r²SCAN's binding at each unlike place that it relaxed, with the charge 0 there and in the perfect crystal.", "columns": ["x from the core's middle (Å)", "y", "the clean site's volume (% over the crystal's)", "nearest atoms", "binding (eV)"], "rows": [[0.0, 0.2, 8.5, "5 N at 1.99–2.25 Å, with 1 μB, for 3 in the crystal", 1.2], [1.3, -1.3, -0.8, "4 N at 1.85–2.30 Å, with 1 μB, for 3 in the crystal", 1.19], [-2.3, 1.6, 12.4, "3 N at 1.82–1.94 Å", 1.12], [1.5, -1.4, -0.8, "3 N at 1.80–1.89 Å", 0.79], [0.0, -2.5, -8.9, "4 N at 1.87–1.91 Å", 0.44], [13.2, -0.7, -1.1, "4 N at 1.93–1.94 Å", 0.0, "between the dislocations"]]}, "structures_in_r²SCAN": {"about": "Of the main states. Atoms are given in Å from the guest, with z along the line, and at the core y normal to {1-100}. The crystal's nearest neighbours are 1.89 Å apart. A Löwdin charge depends on its basis, and suits only a comparison of the two places.", "clean_core": {"period_ang": 4.98, "in_4.98_ang_of_line": {"rings_of_3_4_5_or_7_atoms": {"4": 2}, "atoms_without_their_four_usual_neighbours": {"Al bonded to 5 N": 1, "N bonded to 5 Al": 1}}, "shortest_and_longest_bonds_ang": {"Al–N": [1.82, 2.23]}, "least_and_greatest_bond_angle_deg": [71, 149]}, "at_the_core": {"ang_from_the_core's_middle": 2.8, "side": "away from the extra half-plane (stretched)", "clean_site's_Voronoi_volume_percent_over_the_crystal's": 12.4, "clean_site's_neighbours": {"N": 4}, "electron's_potential_energy_at_the_clean_site_over_the_far_atoms'_eV": -0.94, "nearest_atoms": "3 N at 1.89–1.98 Å", "ang_off_its_site": 0.45, "host_atoms_that_moved_over_0.3_bonds": 0, "Lowdin_charge_e": 1.13, "moment_added_to_the_cell_muB": 2.0, "guest's_Hirshfeld_moment_muB": 1.49, "charge_correction_eV": 0.06, "atoms": ["Ni 0.00 0.00 0.00", "N 0.13 -0.07 1.88", "N -1.63 -0.86 -0.72", "N 0.43 1.80 -0.70", "Al -1.20 2.64 -0.11", "Al -1.51 -0.82 2.34", "Al 0.41 1.67 2.36", "Al 1.13 -2.82 -0.12", "Al -3.07 0.14 -0.11", "Al 0.40 1.66 -2.59", "Al -1.52 -0.83 -2.60", "Al -1.85 -2.61 -0.10", "N 2.74 -1.51 -0.71", "N 0.05 -0.02 -3.23", "Al 2.15 2.42 -0.11"]}, "in_the_perfect_crystal": {"nearest_atoms": "4 N at 2.00–2.03 Å", "ang_off_its_site": 0.05, "host_atoms_that_moved_over_0.3_bonds": 0, "Lowdin_charge_e": 1.26, "moment_added_to_the_cell_muB": 2.0, "guest's_Hirshfeld_moment_muB": 1.59, "charge_correction_eV": 0.06, "atoms": ["Ni 0.00 0.00 0.00", "N -1.66 -0.94 -0.60", "N 1.69 -0.91 -0.59", "N 0.04 1.93 -0.59", "N 0.03 0.03 2.03", "Al -1.54 -0.87 -2.45", "Al 1.59 -0.87 -2.45", "N 0.02 0.02 -3.05", "Al 0.03 1.82 -2.45", "Al -1.52 -0.86 2.51", "Al -1.54 -2.66 0.03", "Al 1.57 -0.86 2.51", "Al 1.58 -2.65 0.03", "Al -3.09 0.02 0.03", "Al 0.03 1.81 2.51", "Al -1.52 2.71 0.03", "Al 3.13 0.03 0.03", "Al 1.58 2.71 0.03"]}}, "notes_on_the_results": {"doubts": ["With the guest replaced by Al again, the dislocation relaxed up to 0.46 eV below the clean cell in r²SCAN. In every method such a fall is taken off the binding of each state whose core has changed in that way, which for the main one is 0.23 eV in r²SCAN, 0.29 eV in HSE06 and 0.58 eV in the dielectric-dependent r²SCAN hybrid. A state that is only about halfway there is unsure by the whole fall, and a level includes any difference between its two charges' falls.", "Atoms over two bonds from the defect moved by up to 0.6 Å, so the core has shifted or been rebuilt, and the value holds for one defect in each 10 Å of line."]}, "run_times": ["r²SCAN relaxation of the host alone in the dipole's cell, with a search for lower electronic states, in our DFT code (680 atoms): 462 s on 16 vCPUs (AMD EPYC).", "a search of a defect's sites and shapes, with the learned potential PET-OMat, 2 runs (672 to 680 atoms): 140 to 235 s each on 16 vCPUs (AMD EPYC).", "r²SCAN relaxation of the defect in the dipole's cell, with a search for lower electronic states, in our DFT code, 19 runs (680 atoms): 38 to 111 s each on one H100.", "relaxations with a learned potential, and not DFT, 8 runs (672 to 680 atoms): 5 to 19 s each on one shared H100.", "r²SCAN relaxation of the host after the guest has left, in the dipole's cell, with a search for lower electronic states, in our DFT code, 5 runs (680 atoms): 22 to 26 s each on one H100.", "HSE06 single point of the defect in the dipole's cell, with a search for lower electronic states, in our DFT code, 6 runs (680 atoms): 74 to 95 s each on one H100.", "HSE06 single point of the host alone in the dipole's cell, with a search for lower electronic states, in our DFT code (680 atoms): 38 s on one H200.", "HSE06 single point of the host after the guest has left, in the dipole's cell, with a search for lower electronic states, in our DFT code (680 atoms): 43 s on one H100.", "r²SCAN relaxation of carriers that the clean core traps, in the dipole's cell, with a search for lower electronic states, in our DFT code, 4 runs (680 atoms): 784 to 5,592 s each on 16 vCPUs (AMD EPYC, Intel Xeon).", "r²SCAN relaxation of the host after the guest has left, in the dipole's cell, with a search for lower electronic states, in our DFT code (680 atoms): 2,333 s on 16 vCPUs (Intel Xeon).", "HSE06 single point of carriers that the clean core traps, in the dipole's cell, with a search for lower electronic states, in our DFT code (680 atoms): 1,411 s on 32 vCPUs (Intel Xeon).", "HSE06 single point of the host after the guest has left, in the dipole's cell, with a search for lower electronic states, in our DFT code (680 atoms): 1,830 s on 32 vCPUs (Intel Xeon).", "dielectric-dependent r²SCAN hybrid single point of the defect in the dipole's cell, with a search for lower electronic states, in our DFT code (680 atoms): 227 s on one H100.", "dielectric-dependent r²SCAN hybrid single point of the host alone in the dipole's cell, with a search for lower electronic states, in our DFT code (680 atoms): 60 s on one H200.", "dielectric-dependent r²SCAN hybrid single point of the host after the guest has left, in the dipole's cell, with a search for lower electronic states, in our DFT code (680 atoms): 54 s on one H100.", "r²SCAN relaxation of the host alone in the perfect supercell, with a search for lower electronic states, in our DFT code (672 atoms): 371 s on 16 vCPUs (AMD EPYC).", "r²SCAN relaxation of the defect in the perfect supercell, with a search for lower electronic states, in our DFT code, 4 runs (672 atoms): 35 to 65 s each on one H100.", "HSE06 single point of the defect in the perfect supercell, with a search for lower electronic states, in our DFT code, 4 runs (672 atoms): 51 to 259 s each on one H100.", "HSE06 single point of the host alone in the perfect supercell, with a search for lower electronic states, in our DFT code (672 atoms): 45 s on one H200.", "dielectric-dependent r²SCAN hybrid single point of the defect in the perfect supercell, with a search for lower electronic states, in our DFT code (672 atoms): 355 s on one H100.", "dielectric-dependent r²SCAN hybrid single point of the host alone in the perfect supercell, with a search for lower electronic states, in our DFT code (672 atoms): 54 s on one H200."]}